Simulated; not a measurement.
{"what": "The passage of one Sn atom through monolayer 1H-WSe₂ with a vacancy of one W and all its six Se neighbours.", "series": ["Metals through monolayer 1H-WSe₂ with a vacancy of one W and all its six Se neighbours (the metal changes)", "Sn through openings in monolayer 1H-WSe₂ (the opening changes)"], "method": "Plane-wave PAW DFT in our DFT code, with a smooth cutoff about 450 eV, Gaussian smearing of 0.01 eV, a dipole correction and a search for lower electronic states at each minimum and top. Structures, and every value that names no other method, are from r²SCAN+rVV10 on Γ alone, at its own lattice constant. The values of HSE06+rVV10, rev-vdW-DF2, RPBE are single points at those structures, and not their own minima or saddles. HSE06's rVV10 has our DFT code's own fitted damping. RPBE has no dispersion. Each value under energies includes the change that r²SCAN+rVV10 gave on a Γ-centred 3×3 k-mesh. The periodic cell is neutral, with one guest, and the sheet free-standing, with no substrate, metal film or field. Energies are static, with no zero-point or thermal terms, and with collinear spin and no spin–orbit coupling.", "search": "The learned potential PET-MAD-S 1.6 proposed the structures: it dropped the atom on up to ten spots of each face (or of one, where they're alike) and put it at 16 random places in the sheet, all within 3.9 Å of the defect's middle. The minima and tops given here were then relaxed in r²SCAN+rVV10, with every atom free and the cell fixed, the tops by a climbing elastic band. The atom was also dropped into the widest channel in r²SCAN+rVV10 itself. The path is the lowest over all those hops, which may be joined through copies by symmetry. Hops that looked far lower than the highest weren't climbed. No path was tried on which the atom stays behind in place of one of the sheet's, so a lower route may exist.", "lab_check": "The barriers are unchecked, as we found no measured one for a metal's passage through a known opening. Against related measurements, mostly on supported sheets or bulk crystals, r²SCAN+rVV10 missed two of our marks. Taking a top under the free atom's energy plus 0.3 eV as passable, it gave 4 of 5 reported outcomes (3 of them inferred with DFT's help), but not the only one that was blocked, Au at bilayer silica. For K on graphene it gave a binding 46% (0.46 eV) stronger, and a height just over 7% lower, than those on graphite, against marks of 25% and 7%. It met our marks on 6 bond lengths in graphene's holes (1.2% off on average; 4 are EXAFS fits of N-doped carbon powders) and on adatoms' sites and magnetism (5 of 6 right, but not Co's site).", "known_errors": "The search can miss a lower path or minimum. A second one, with other random starts and twice the effort, moved 5 of 58 random cases' barriers by over 0.1 eV: one down by 0.4 eV (53%), and four up by 8 to 14%. Another learned potential led DFT to a barrier over 0.1 eV lower in 2 of 27 (by 4 to 5%), and to such a deeper minimum in 1 of 28 (by 7% of its binding). Cells about twice as large moved 10 barriers by 0.05 eV on average (1.5% of their mean, but 45% of the smallest), and their binding energies by up to 7%, though the cases that depend most on the k-mesh weren't among them. In 4 cases VASP, on the same structures, differed by up to 0.02 eV in the barrier (at most 8%) and up to 0.13 eV in the binding energy (29% of that one).", "definitions": "A minimum counts if the guest has pulled none of the sheet's atoms from its place and lies within 4.7 Å of the defect's axis, or else only where no other was found. A landing is the lowest such one that an atom dropped from that side relaxed into, which can lie within the sheet, or at which the proposed paths stopped at over 2.2 Å from the middle on that side, if the way from there has the same top. A barrier is the path's top over that landing, so it leaves out the energy to get away again afterwards. The binding energy is the free atom's and the empty sheet's, less that of the deepest minimum that counts, which needn't lie on the path. A height is over the sheet's middle plane, as that lies about the atom. The solid metal is β-Sn.", "empty_sheet": {"cell": "W26Se48", "unstrained_lattice_constant_A": 3.299, "faces_are_alike": true, "widest_straight_channel_radius_to_the_nuclei_A": 3.27, "cell_moment_muB": {"r²SCAN+rVV10": 0.0, "HSE06+rVV10": 0.0, "rev-vdW-DF2": 0.0, "RPBE": 0.0}, "highest_filled_and_lowest_empty_level_from_the_upper_vacuum_eV": {"r²SCAN+rVV10": [-5.24, -4.92], "HSE06+rVV10": [-5.53, -4.79]}, "about": "This is the lowest form that was found from starts near the plain cut. One whose atoms have hopped to other sites could be lower.", "largest_move_as_the_opening_relaxed_A": 0.46}, "free_atom_moment_muB": {"r²SCAN+rVV10": 2.0, "HSE06+rVV10": 2.0, "rev-vdW-DF2": 2.0, "RPBE": 2.0}, "outcome": "From above the atom relaxes as far as it does from below, so no barrier was found on the way in. What holds it back is the depth of its minimum. In r²SCAN+rVV10 the opening holds the atom 6.0 eV more tightly than the perfect sheet does, so getting away costs more than passing.", "energies": {"barrier_from_above_eV": {"r²SCAN+rVV10": 0.0}, "binding_energy_eV": {"r²SCAN+rVV10": 7.03, "HSE06+rVV10": 7.32, "rev-vdW-DF2": 6.78, "RPBE": 6.08}, "deepest_minimum_over_the_solid_metal_eV": {"r²SCAN+rVV10": -3.64}, "deepest_minimum_over_an_adatom_on_the_perfect_sheet_eV": {"r²SCAN+rVV10": -6.05, "HSE06+rVV10": -6.33, "rev-vdW-DF2": -5.8, "RPBE": -5.62}}, "agreement": {"binding_energy": "The 4 functionals span 1.24 eV (18% of r²SCAN+rVV10's value), and agree on the sign."}, "landing_from_above": {"height_A": -0.0, "nearest_neighbours_A": {"W": [3.06, 3.06, 3.06, 3.06, 3.06, 3.06]}, "guest_hirshfeld_moment_muB": 0.03, "guest_bader_charge_e": -0.12, "largest_move_of_a_sheet_atom_A": 0.29, "cell_moment_muB": {"r²SCAN+rVV10": 2.0, "HSE06+rVV10": 2.0, "rev-vdW-DF2": 2.0, "RPBE": 2.0}, "highest_filled_and_lowest_empty_level_from_the_upper_vacuum_eV": {"r²SCAN+rVV10": [-5.31, -4.97], "HSE06+rVV10": [-5.56, -4.88]}}, "structures": {"about": "Cartesian positions in Å, from r²SCAN+rVV10, of the guest and of 24 of the sheet's atoms about its way.", "cell": [[14.846, 8.572, 0.0], [-14.846, 8.572, 0.0], [0.0, 0.0, 17.0]], "empty": ["W 3.24 -0.38 0.00", "Se 4.90 -1.01 1.70", "Se 4.90 -1.01 -1.70", "Se -2.94 1.70 1.58", "Se -2.94 1.70 -1.58", "W -1.34 2.98 0.00", "Se -1.60 4.74 1.70", "Se -1.60 4.74 -1.70", "W 1.35 2.98 0.00", "Se 2.91 1.67 1.58", "Se 2.91 1.67 -1.58", "Se 1.60 4.74 1.71", "Se 1.60 4.74 -1.71", "W -1.91 -2.66 0.00", "Se 0.01 -3.35 1.58", "Se 0.01 -3.35 -1.58", "W 1.95 -2.62 0.00", "Se 3.32 -3.74 1.70", "Se 3.32 -3.74 -1.70", "Se -3.31 -3.75 1.71", "Se -3.31 -3.75 -1.71", "Se -4.90 -0.99 1.70", "Se -4.90 -0.99 -1.70", "W -3.25 -0.33 0.00"], "landing_from_above": ["Sn 0.00 0.00 0.00", "W 3.05 -0.16 0.00", "Se 4.80 -0.93 1.65", "Se 4.80 -0.93 -1.65", "Se -3.06 1.77 1.64", "Se -3.06 1.77 -1.64", "W -1.39 2.72 0.00", "Se -1.60 4.62 1.65", "Se -1.60 4.62 -1.65", "W 1.39 2.73 0.00", "Se 3.06 1.77 1.64", "Se 3.06 1.77 -1.64", "Se 1.60 4.62 1.65", "Se 1.60 4.62 -1.65", "W -1.67 -2.56 0.00", "Se 0.00 -3.53 1.64", "Se 0.00 -3.54 -1.64", "W 1.67 -2.56 0.00", "Se 3.20 -3.69 1.65", "Se 3.20 -3.69 -1.65", "Se -3.20 -3.69 1.65", "Se -3.20 -3.69 -1.65", "Se -4.80 -0.93 1.65", "Se -4.80 -0.93 -1.65", "W -3.05 -0.16 0.00"]}, "run_times": ["relaxation with r²SCAN+rVV10 in our DFT code (3 atoms): 8 s on 8 vCPUs (AMD EPYC).", "starting structures, relaxed by the learned potential PET-MAD-S 1.6 (74 atoms): 56 s on 4 vCPUs (AMD EPYC).", "r²SCAN+rVV10 relaxations in our DFT code, with searches for lower electronic states, 22 runs (74 to 75 atoms): 463 to 2,196 s each on 16 vCPUs (AMD EPYC, AMD EPYC 9755, Intel Xeon).", "a search for resting places and paths, by the learned potential PET-MAD-S 1.6 (75 atoms): 133 s on 8 vCPUs (Intel Xeon).", "single points in our DFT code, with searches for lower electronic states, by r²SCAN+rVV10, rev-vdW-DF2, RPBE, 3 runs (1 to 75 atoms): 136 to 2,718 s each on 16 vCPUs (AMD EPYC, Intel Xeon).", "HSE06+rVV10 single point in our DFT code, started from r²SCAN+rVV10's, with searches for lower electronic states (75 atoms): 72 s on one H100.", "HSE06+rVV10 single point in our DFT code, started from r²SCAN+rVV10's, with searches for lower electronic states, 2 runs (1 to 74 atoms): 23 to 120 s each on one H200.", "r²SCAN+rVV10 relaxation of the solid metal in our DFT code (2 atoms): 20 s on 8 vCPUs (AMD EPYC)."]}